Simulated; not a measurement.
{"material": "amorphous In₃₈Zn₃₀Sn₂₃Hf₉ oxide", "family": "amorphous oxide semiconductors", "design": {"base": "In", "second": "Zn", "second_percent": 30, "third": "Sn", "third_percent": 23, "fourth": "Hf", "fourth_percent": 9}, "nominal_atomic_percent": {"Hf": 3.59, "In": 15.14, "O": 60.16, "Sn": 9.16, "Zn": 11.95}, "method": "One cell of this glass, which learned potentials quenched from the melt and DFT then relaxed. One cell's values scatter about the glass's. Springs kept the hot anions from pairing. So fast a quench leaves more disorder than a real glass has, and the composition may really crystallise or unmix. VASP then calculated the cells in r²SCAN+rVV10 at one k-point, without spin. A cell counts as relaxed if no force is over 0.15 eV/Å. A learned potential proposes how the ions follow a strain or a field, and directions in which it slides are pinned. That can leave one cell's modulus a fifth too high. The moduli are Voigt's averages, an upper bound. Neighbours are counted within 1.32 times the cation's usual distance to its three nearest anions, and their means are over the cations. The mean bond length averages each kind of bond's median. The formation energy is from the elements' crystals and molecules, whose runs had their own cutoff and k-meshes, with no correction. The electrons' responses are plain r²SCAN's. ε∞ is from our DFT code, by perturbation theory on a 3×3×3 mesh, with the cells as VASP had relaxed them. The ions' part of κ is VASP's, with Born charges from a finite field at one k-point. The spectrum is VASP's, of independent electrons on a 3×3×3 mesh, with the empty bands raised by HSE06's shift. Tauc's line is fitted where α is 30,000 to 200,000 per cm, and no gap is given where it ends well below the cells' lowest transitions. The index is at 633 nm, from our DFT code's ε∞, with that spectrum's dispersion.", "check_against_measurements": {"summary": "Against measurements on dense films and bulk glasses of oxides and oxynitrides, this method's mean error, and its root-mean-square error in a change, were: density 1% low and 5% (45 cases); Young's modulus 18% low and 21% (29 cases); index 1% high and 3% (34 cases); dielectric constant κ 3% low and 37% (76 cases); Tauc gap 13% low and 23% (31 cases, and 1 with no value). Over amorphous materials of all sorts, they were 1% high and 2% for 50 bond lengths, and 1% high and 13% for 53 coordination numbers. No formation energy or thermal conductivity was compared. Those cases had ε∞ from VASP's finite field at one k-point, so the index and κ with our DFT code's ε∞ haven't been compared with measurements.", "properties": {"density": {"bar": "met", "least_change_taken_as_resolved": "12%"}, "Young's modulus": {"bar": "missed, with an error in a change of 21% (23% among films), against a bar of 11% and 64% for predicting no change", "least_change_taken_as_resolved": "26%"}, "refractive index": {"bar": "missed, with an error in a change of 4.1% among films, against a bar of 3.5% and 19% for predicting no change", "least_change_taken_as_resolved": "7%"}, "dielectric constant κ": {"bar": "missed, with an error in a change of 37% (45% among films), against a bar of 15% and 90% for predicting no change", "least_change_taken_as_resolved": "57%"}, "mean bond length": {"bar": "missed, with an error in a change of 2.7% among films, against a bar of 2% and 22% for predicting no change", "least_change_taken_as_resolved": "4%"}, "mean coordination number": {"bar": "missed, with an error in a change of 13% (15% among films), against a bar of 10% and 69% for predicting no change", "least_change_taken_as_resolved": "17%"}}}, "atoms_in_the_cell": {"Hf": 4, "In": 16, "O": 62, "Sn": 9, "Zn": 12}, "density_g_per_cm3": 6.874, "youngs_modulus_gpa": 125.575, "mean_coordination": 5.512, "mean_bond_length_angstrom": 2.099, "formation_energy_ev_per_atom": -1.938, "static_dielectric_constant": 16.86, "refractive_index": 2.147, "bulk_modulus_gpa": 118.651, "shear_modulus_gpa": 47.437, "electronic_dielectric_constant": 4.383, "hse06_gap_between_levels_at_gamma_ev": 2.414, "failures": [], "structure_from_the_learned_potential": {"cubic_cell_side_angstrom": 10.93, "positions_angstrom": {"Hf": [[0.542, 5.102, 7.669], [8.675, 5.189, 5.394], [0.186, 6.318, 0.572], [8.047, 2.175, 3.615]], "In": [[8.499, 6.007, 8.717], [0.602, 1.869, 9.818], [5.678, 3.316, 9.31], [4.894, 1.295, 3.376], [3.272, 6.213, 9.394], [5.561, 6.764, 4.082], [3.022, 4.264, 4.682], [5.928, 0.429, 0.26], [8.492, 2.597, 7.304], [9.317, 8.238, 6.349], [2.349, 0.791, 1.647], [5.688, 8.526, 9.042], [3.464, 3.725, 0.687], [10.255, 10.608, 3.861], [0.186, 8.211, 8.95], [2.399, 8.996, 3.124]], "O": [[2.241, 5.554, 0.45], [4.46, 1.992, 7.977], [9.438, 4.472, 7.439], [1.419, 0.09, 10.742], [10.342, 4.442, 1.121], [5.687, 10.402, 4.389], [5.022, 6.69, 8.295], [4.357, 10.655, 9.932], [3.661, 4.124, 9.381], [1.878, 4.142, 6.472], [9.892, 1.641, 0.156], [6.38, 9.242, 1.253], [10.541, 6.277, 6.037], [7.913, 4.564, 10.083], [0.928, 3.673, 8.955], [4.164, 7.846, 10.5], [0.302, 0.731, 5.392], [3.822, 2.308, 5.252], [6.748, 0.825, 2.243], [7.227, 8.113, 3.946], [1.836, 1.199, 8.121], [9.166, 7.882, 8.363], [7.751, 3.458, 2.056], [3.954, 7.502, 2.934], [1.842, 2.47, 3.593], [8.275, 9.922, 6.929], [1.035, 7.34, 2.322], [8.9, 9.874, 1.858], [9.584, 5.83, 3.681], [1.734, 6.716, 8.033], [6.138, 2.736, 4.162], [9.264, 7.178, 1.022], [4.488, 5.614, 5.443], [10.061, 8.579, 4.439], [6.896, 1.434, 6.688], [3.348, 9.722, 1.408], [1.602, 2.664, 0.917], [9.769, 1.241, 8.259], [0.22, 9.267, 7.158], [8.728, 3.168, 5.242], [6.33, 6.386, 1.953], [5.309, 9.85, 7.419], [7.686, 6.479, 6.644], [1.233, 8.026, 10.693], [7.157, 7.285, 10.08], [2.93, 10.556, 6.193], [5.477, 4.189, 0.349], [10.598, 6.037, 9.577], [1.921, 7.94, 4.881], [0.765, 10.431, 2.42], [3.978, 4.484, 2.721], [7.058, 5.272, 4.234], [7.063, 1.975, 10.243], [2.666, 9.289, 8.498], [9.818, 9.655, 10.172], [3.12, 0.121, 3.562], [6.537, 3.929, 7.475], [9.973, 2.019, 2.949], [1.298, 5.043, 3.553], [8.273, 0.191, 4.34], [7.135, 10.002, 9.838], [4.276, 1.676, 1.328]], "Sn": [[3.664, 0.121, 8.011], [0.428, 3.386, 2.504], [8.241, 8.736, 0.182], [8.566, 3.085, 0.31], [0.321, 6.878, 4.176], [6.649, 10.535, 6.107], [7.204, 9.892, 3.012], [2.73, 9.386, 10.504], [2.21, 1.103, 5.061]], "Zn": [[0.26, 0.261, 7.269], [8.179, 6.707, 2.678], [4.979, 7.913, 1.341], [6.001, 4.323, 2.618], [8.685, 10.599, 8.779], [2.748, 6.076, 2.298], [6.564, 5.74, 0.152], [5.504, 2.719, 6.21], [10.505, 10.657, 0.79], [5.789, 5.702, 6.88], [2.699, 3.088, 7.96], [2.07, 8.691, 6.646]]}}, "structure_relaxed_by_dft": {"cubic_cell_side_angstrom": 10.924, "positions_angstrom": {"Hf": [[0.536, 5.102, 7.657], [8.656, 5.18, 5.399], [0.193, 6.316, 0.566], [8.048, 2.169, 3.612]], "In": [[8.486, 6.011, 8.72], [0.594, 1.86, 9.798], [5.68, 3.316, 9.304], [4.888, 1.3, 3.368], [3.266, 6.211, 9.392], [5.565, 6.767, 4.078], [3.024, 4.264, 4.684], [5.918, 0.432, 0.253], [8.481, 2.599, 7.306], [9.301, 8.234, 6.343], [2.344, 0.795, 1.645], [5.687, 8.514, 9.032], [3.463, 3.724, 0.688], [10.246, 10.588, 3.853], [0.176, 8.217, 8.947], [2.397, 8.992, 3.124]], "O": [[2.243, 5.553, 0.456], [4.469, 1.987, 7.981], [9.422, 4.475, 7.439], [1.424, 0.09, 10.727], [10.34, 4.448, 1.122], [5.675, 10.405, 4.376], [5.005, 6.69, 8.281], [4.345, 10.657, 9.926], [3.666, 4.125, 9.377], [1.867, 4.123, 6.464], [9.889, 1.63, 0.159], [6.38, 9.236, 1.253], [10.529, 6.269, 6.036], [7.907, 4.548, 10.071], [0.915, 3.67, 8.951], [4.165, 7.84, 10.496], [0.306, 0.714, 5.377], [3.823, 2.315, 5.251], [6.759, 0.832, 2.231], [7.224, 8.122, 3.974], [1.837, 1.192, 8.107], [9.143, 7.891, 8.367], [7.757, 3.463, 2.058], [3.951, 7.504, 2.943], [1.842, 2.465, 3.591], [8.271, 9.922, 6.925], [1.029, 7.344, 2.318], [8.898, 9.853, 1.864], [9.566, 5.817, 3.686], [1.736, 6.716, 8.021], [6.142, 2.726, 4.164], [9.263, 7.172, 1.012], [4.474, 5.626, 5.435], [10.049, 8.566, 4.43], [6.892, 1.433, 6.682], [3.366, 9.72, 1.412], [1.596, 2.667, 0.915], [9.766, 1.248, 8.257], [0.217, 9.255, 7.147], [8.738, 3.161, 5.238], [6.335, 6.398, 1.964], [5.318, 9.837, 7.412], [7.675, 6.489, 6.638], [1.237, 8.021, 10.689], [7.146, 7.275, 10.079], [2.946, 10.54, 6.181], [5.477, 4.181, 0.358], [10.597, 6.04, 9.56], [1.905, 7.937, 4.877], [0.77, 10.42, 2.417], [3.974, 4.467, 2.725], [7.03, 5.248, 4.252], [7.063, 1.968, 10.232], [2.672, 9.276, 8.493], [9.814, 9.653, 10.167], [3.114, 0.12, 3.561], [6.537, 3.929, 7.463], [9.972, 2.011, 2.947], [1.295, 5.041, 3.561], [8.266, 0.192, 4.341], [7.124, 10.001, 9.834], [4.275, 1.674, 1.315]], "Sn": [[3.668, 0.119, 8.002], [0.431, 3.389, 2.507], [8.236, 8.731, 0.176], [8.56, 3.072, 0.308], [0.313, 6.872, 4.17], [6.648, 10.529, 6.091], [7.196, 9.888, 3.008], [2.733, 9.382, 10.503], [2.213, 1.106, 5.066]], "Zn": [[0.246, 0.251, 7.259], [8.187, 6.717, 2.675], [4.97, 7.916, 1.344], [5.999, 4.32, 2.626], [8.674, 10.603, 8.776], [2.752, 6.074, 2.305], [6.571, 5.73, 0.168], [5.509, 2.729, 6.194], [10.506, 10.638, 0.793], [5.782, 5.708, 6.867], [2.702, 3.081, 7.96], [2.075, 8.666, 6.649]]}}, "run_times": ["r²SCAN response to a field in our DFT code, 4 runs (98 to 103 atoms): 32 to 36 s each on one H100."]}